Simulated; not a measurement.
{"formula": "BaPdSi3", "space_group": "I4mm", "property": "Raman spectrum", "method": {"name": "harmonic modes at Γ, from force constants by perturbation theory in r²SCAN", "program": "The DFT code, with our own scripts for the modes and their symmetries", "known_error": "In our tests on 8 metals, half of 23 measured Raman lines were met within 2.1%, but three were 13 to 15% off."}, "notes": ["Only a few kinds of bond are examined in naming a mode's motion, so it may also stretch others.", "The lines' areas aren't calculated.", "The k-points can move a metal's low modes far: in our tests a denser mesh raised one by half in one metal, and made a large imaginary one real in another."], "caution": "Some of these results are doubtful; see the notes after them.", "values": {"lines_allowed_by_symmetry": 8, "strongest_line_cm-1": null, "strongest_line_percent_of_area": null, "strongest_line_efficiency_1e-9_per_cm_per_sr": null, "total_efficiency_1e-9_per_cm_per_sr": null, "lines": [{"frequency_cm-1": 123, "symmetry": "E", "kinetic_energy_and_motion": "Pd 48%, Ba 43%"}, {"frequency_cm-1": 130, "symmetry": "A1", "kinetic_energy_and_motion": "Ba 50%, Pd 49%"}, {"frequency_cm-1": 157, "symmetry": "E", "kinetic_energy_and_motion": "Si 85%"}, {"frequency_cm-1": 196, "symmetry": "A1", "kinetic_energy_and_motion": "Si 77%, Pd 17%; stretches Pd–Si"}, {"frequency_cm-1": 245, "symmetry": "E", "kinetic_energy_and_motion": "Si 95%"}, {"frequency_cm-1": 262, "symmetry": "B1", "kinetic_energy_and_motion": "Si 100%"}, {"frequency_cm-1": 271, "symmetry": "E", "kinetic_energy_and_motion": "Si 85%, Pd 15%; stretches Pd–Si"}, {"frequency_cm-1": 341, "symmetry": "A1", "kinetic_energy_and_motion": "Si 96%"}], "optical_modes_by_where_symmetry_allows_them": {"Raman": "B1", "Raman and infrared": "3A1 + 4E"}}, "structure": {"cell": {"a": 4.408, "c": 10.272}, "sites": [["Ba", "2a", 0, 0, 0], ["Pd", "2a", 0, 0, 0.3532], ["Si", "2a", 0, 0, 0.6144], ["Si", "4b", 0, 0.5, 0.2455]], "relaxed_in": "r²SCAN", "starting_structure": "a calculated one from the Materials Project"}, "ground_state": {"method": "r²SCAN", "program": "dft", "energy_above_hull_meV_per_atom": 28, "magnetic_order": "none"}, "notes_on_the_results": {"notes": ["In r²SCAN the crystal has no gap, so any laser would be in resonance.", "A separate calculation of its harmonic spectrum, by frozen waves, found no imaginary mode at its own wavevectors."]}, "run_times": {"this_property": ["r²SCAN DFPT Γ-point phonons with their ground state (5 atoms, 864 k-points): 3.0 min on 16 vCPUs (AMD EPYC)."]}}